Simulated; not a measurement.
{"material": "amorphous BDyO₃ on GaN", "family": "amorphous insulators on GaN and silicon carbide", "design": {"channel": "GaN", "host": "Dy", "guest": "B", "share": 0.5, "nitrogen": 0}, "what": "band alignment of amorphous BDyO₃ on GaN(0001)", "method": "The line-up is the mean of 10 stacks in r²SCAN, and the insulator's edges are the median of 6 vibrating cells in dielectric-dependent PBE0. All were quenched with the learned potential PET-MAD. The channel's edges are HSE06's, with spin–orbit coupling. The code is our DFT code, but for the channel's lattice and spin–orbit shift and the permittivity, which are VASP's. The interfaces are abrupt, with no interlayer. A stack has a gap if r²SCAN gives it over 0.3 eV at its one k-point. The others are averaged in, and the barriers are unsound if they are the majority. The optical permittivity is from r²SCAN in VASP.", "check_against_measurements": {"summary": "Barriers for holes were compared with 18 photoemission values from three groups, mostly of simple oxides on GaN. A change of insulator within one group's values was 0.63 eV off, against 1.03 eV for predicting no change, but among the metal oxides alone it was hardly better than predicting no change. Barriers for electrons failed the same check (1.6 eV off, no better than no change), and oxynitrides, the interface's own dipole and the other properties are unchecked.", "properties": {"barrier for holes": {"bar": "missed, with an error in a change of 0.63 eV, where 0.5 was allowed and predicting no change gives 1.03", "least_change_taken_as_resolved": "0.65 eV"}}, "failed": {"barrier for electrons": "an error in a change of 1.63 eV, against a bar of 0.50 and 1.60 for predicting no change"}}, "known_limit": "Against 12 measured cases on GaN and SiC, ten of this method's conduction edges were within about 0.8 eV, as often high as low. MgO's was about 3 eV too low, and that of an oxide of Al and Ti 1.5 eV too high. So a change in the barrier for electrons between insulators was no better than predicting none. Where our DFT code holds a lanthanide's 4f shell in the core, it uses pslibrary's PAW files with an added f projector. That projector was set by agreement with VASP, so a repeat in VASP isn't wholly independent.", "caveats": ["The learned potential treated Dy as Y. DFT has Dy with its 4f shell in the core, so the edges leave out any 4f levels.", "By our own rule, a cell is partly crystallised if its cations' strongest Bragg peak is over half a perfect crystal's. Glassy ones have 0.15 to 0.4 of it, and some lie between.", "The hybrid's gaps of these glasses can miss those of real films by about 2 eV either way. Silica's is 9.9 eV against a measured 8.9 (Afanas'ev and Stesmans, 2000), and MgO's barriers on GaN are 2.3 eV for holes and 0.1 for electrons, against a measured 1.2 and 2.8 (Supardan and colleagues, 2019)."], "percent_of_stacks_with_a_gap": 100.0, "channel_gap_ev": 3.154, "values": {"electron_barrier_ev": 2.566, "hole_barrier_ev": 1.466, "insulator_gap_ev": 7.186, "density_g_cm3": 5.754, "optical_permittivity": 3.087}, "standard_errors_of_sampling": {"electron_barrier_ev": 0.136, "hole_barrier_ev": 0.133, "insulator_gap_ev": 0.067, "density_g_cm3": 0.051, "optical_permittivity": 0.023}, "partly_crystallised_but_counted_with_the_rest": {"stacks": "0 of 10", "cells_of_the_glass": "0 of 6"}, "definitions": "The barrier for holes is the channel's valence edge less the insulator's, and that for electrons is the insulator's conduction edge less the channel's. By our own rule, the glass's valence edge passes over one filled level for every 20 anions, which in oxides usually puts it 0.2 to 0.7 eV under the highest, and with nitrogen can put it further. Its conduction edge passes over up to as many empty levels that are spread over fewer than ten atoms.", "run_times": ["r²SCAN and HSE06 on the channel's crystal in our DFT code (4 atoms): 11 s on 16 vCPUs (Intel Xeon).", "melt, quench and vibrations of the glass with PET-MAD, 6 runs (110 atoms): 1,950 to 2,442 s each on 4 vCPUs (AMD EPYC).", "r²SCAN relaxation of the glass in our DFT code, 6 runs (110 atoms): 220 to 548 s each on 16 vCPUs (Intel Xeon).", "levels of the glass in our DFT code, once with HSE06 and twice with dielectric-dependent PBE0, 6 runs (110 atoms): 208 to 405 s each on 16 vCPUs (AMD EPYC, Intel Xeon).", "melt and quench of the insulator on the channel with PET-MAD, 10 runs (292 atoms): 852 to 3,991 s each on 16 vCPUs (AMD EPYC, Intel Xeon).", "r²SCAN relaxation of the stack in our DFT code, 10 runs (382 atoms): 375 to 1,907 s each on 16 vCPUs (AMD EPYC, Intel Xeon)."]}